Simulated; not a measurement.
{"formula": "Ca2MgSnCl8", "space_group": "P2/m", "property": "relaxed structure and formation energy", "method": {"name": "r²SCAN+rVV10", "program": "dft"}, "notes": ["A learned potential took the relaxation's first steps, and DFT finished it. No distortion of lower symmetry was looked for, except any that an order of spins or orbitals brings, so the crystal may be unstable against one.", "The values with spin–orbit coupling rest on a further run, with no atom moved. All the others leave it out.", "The hull is built from a list of measured and predicted phases of these elements, in the same method. Most of those were relaxed by a learned potential and then loosely by DFT, which in a few left the potential's cell as it was.", "A label such as Cl1 counts that element's sites, in the structure's order.", "The formation energy is relative to fcc Ca, hcp Mg, grey Sn and Cl₂ molecules.", "Our list of phases has no other structure of this formula, so none was compared.", "The gap of a halide in r²SCAN+rVV10 is typically 25 to 35% too narrow, by our tests."], "structure": {"cell": {"a": 6.079, "b": 8.176, "c": 6.373, "beta": 90.18}, "sites": [["Ca", "2i", 0, 0.2397, 0], ["Mg", "1g", 0.5, 0, 0.5], ["Sn", "1h", 0.5, 0.5, 0.5], ["Cl", "2m", 0.2511, 0, 0.824], ["Cl", "2n", 0.2349, 0.5, 0.8565], ["Cl", "4o", 0.2681, 0.223, 0.345]], "relaxed_in": "r²SCAN+rVV10", "before_relaxation": {"source": "a calculated one from the Alexandria database", "space_group": "P2/m", "cell": {"a": 6.268, "b": 8.292, "c": 6.465, "beta": 90.26}, "sites": [["Ca", "2i", 0, 0.2394, 0], ["Mg", "1g", 0.5, 0, 0.5], ["Sn", "1h", 0.5, 0.5, 0.5], ["Cl", "2m", 0.2315, 0, 0.8097], ["Cl", "2n", 0.2144, 0.5, 0.8378], ["Cl", "4o", 0.2869, 0.2231, 0.3295]]}}, "values": {"formation_energy_eV_per_atom": -2.227, "energy_above_hull_meV_per_atom": 39, "cohesive_energy_eV_per_atom": 3.91, "band_gap_eV": 3.45, "gap_is_direct": false, "least_direct_gap_eV": 3.79, "density_g_per_cm3": 2.66, "volume_Å3_per_atom": 26.4, "magnetic_order": "none", "formation_energy_with_spin_orbit_eV_per_atom": -2.224, "band_gap_with_spin_orbit_eV": 3.38, "least_direct_gap_with_spin_orbit_eV": 3.73, "dimensions_of_bonding": 3, "is_polar": false, "nearest_neighbours_Å": {"Mg–Cl": 2.51, "Ca–Cl": 2.72, "Sn–Cl": 2.79}, "neighbours": {"Ca": "6 Cl (2 at 2.72, 2 at 2.73 and 2 at 2.74 Å) [CaCl₆ octahedron, angles 77 to 97°]", "Mg": "6 Cl (4 at 2.51 and 2 at 2.56 Å) [MgCl₆ octahedron, angles 87 to 93°]", "Sn": "6 Cl (2 at 2.79 and 4 at 2.84 Å) [SnCl₆ octahedron, angles 74 to 106°]", "Cl1": "1 Mg at 2.56 Å and 2 Ca at 2.73 Å", "Cl2": "2 Ca at 2.72 Å and 1 Sn at 2.79 Å", "Cl3": "1 Mg at 2.51 Å, 1 Ca at 2.74 Å and 1 Sn at 2.84 Å"}, "shortest_distances_of_other_pairs_Å": {"Ca–Ca": 3.92}, "lowest_mixture_of_other_formulas": [{"formula": "CaCl2", "space_group": "Pbca", "share_of_atoms": 0.5, "formation_energy_eV_per_atom": -2.808, "structure_is_by_analogy": true}, {"formula": "MgCl2", "space_group": "R-3m", "share_of_atoms": 0.25, "formation_energy_eV_per_atom": -2.229, "structure_is_from": "the Materials Project"}, {"formula": "SnCl2", "space_group": "Pnma", "share_of_atoms": 0.25, "formation_energy_eV_per_atom": -1.218, "structure_is_from": "the Materials Project"}], "energy_above_that_mixture_meV_per_atom": 39}, "notes_on_the_results": {"notes": ["Through its 6 Cl, Ca shares edges with 2 Ca, and corners with 4 Mg and 4 Sn. Through its 6 Cl, Mg shares edges with 2 Sn, and corners with 8 Ca. Through its 6 Cl, Sn shares edges with 2 Mg, and corners with 8 Ca.", "The CaCl₂ in the mixture lies 10 meV per atom below a measured form, which is in space group Pnnm (COD 1011280).", "No moments survive from a start with parallel spins.", "The band gap is indirect, from the zone-boundary point k = (0.5, 0.5, 0) to the zone-boundary point k = (0.5, 0, 0). The least direct gap lies at the zone-boundary point k = (0.5, 0, 0). Here k is in the reciprocal axes of the conventional cell."], "on_the_method": {"known_error": "On compounds with a large volume per atom in our tests, it missed measured formation enthalpies by 0.06 eV per atom and volumes by 1.7% on average. Its competing phases and elements may have used any of our builds. Put on one zero, their energies agreed within 0.13 meV per atom in nine of ten, but about one magnetic run in fifty ended in another state."}}, "run_times": {"relaxation_and_ground_state": ["The learned potential PET-MAD, first guess at the structure, which DFT may not use (12 atoms): 13 s on 4 vCPUs (Intel Xeon).", "r²SCAN+rVV10 single point, 2 runs (12 atoms): 9 s (24 k-points) and 10 s (36 k-points, spin-polarised) on 4 vCPUs (AMD EPYC).", "r²SCAN+rVV10 single point (12 atoms, 108 k-points): 7 s on 16 vCPUs (Intel Xeon).", "r²SCAN+rVV10 relaxation (12 atoms, 36 k-points, 5 steps): 11 s on 16 vCPUs (Intel Xeon).", "r²SCAN+rVV10 single point with band energies, 2 runs (12 atoms, 36 k-points): 5 s (bands at 30 k-points) and 9 s (bands at 74 k-points) on 16 vCPUs.", "r²SCAN+rVV10+SOC single point with band energies (12 atoms, 24 k-points, bands at 14 k-points): 11 s on 16 vCPUs (Intel Xeon).", "Together these used 14 vCPU-minutes."]}}